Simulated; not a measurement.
{"formula": "Sr4CaAu2O8", "space_group": "I4/mmm", "property": "elastic stiffness", "method": {"name": "r²SCAN, from the stresses under strains of about 1% with the atoms relaxed, at 0 K", "program": "dft", "known_error": "In our tests of r²SCAN on semiconductors and insulators without moments, the bulk modulus was typically 6% from the measured one (167 crystals), and the shear modulus 4%, mostly too high (57)."}, "notes": ["The constants are the independent ones, in Voigt's notation, with x along a and y in the plane of a and b.", "The first three moduli are a polycrystal's, as Hill's means of Reuss's and Voigt's bounds, and they give the sound speeds and the Debye temperature. The hydrostatic bulk modulus is a single crystal's, in the limit of zero pressure. The minimum conductivity is Cahill's estimate of what vibrations alone would carry in the same solid fully disordered, at high temperature, and isn't the crystal's.", "An elastically stable crystal can still have unstable vibrations.", "The values leave out spin–orbit coupling.", "The remaining notes are on the crystal's structure and ground state.", "In our tests on compounds of Rh, Ir, Pd, Pt or Au with oxygen or a halogen, the gap in r²SCAN was typically 30 to 50% narrower than HSE06's, which may itself be too wide."], "caution": "Some of these results are doubtful; see the notes after them.", "structure": {"cell": {"a": 8.222, "c": 6.491}, "sites": [["Sr", "8h", 0.2765, 0.2765, 0], ["Ca", "2a", 0, 0, 0], ["Au", "4d", 0, 0.5, 0.25], ["O", "16n", 0, 0.2533, 0.2351]], "relaxed_in": "r²SCAN", "starting_structure": "a calculated one, made by putting other elements into a structure from the Materials Project or the Crystallography Open Database and relaxing it with the learned potential PET-OMat"}, "values": {"bulk_modulus_GPa": 103, "shear_modulus_GPa": 29.9, "young_modulus_GPa": 81.8, "poisson_ratio": 0.37, "elastically_stable": true, "elastic_constants_GPa": {"C11": 148, "C12": 142, "C13": 35.7, "C33": 206, "C44": 28.4, "C66": 88.8}, "density_g_per_cm3": 6.91, "hydrostatic_bulk_modulus_GPa": 102, "bulk_modulus_bounds_GPa": [102, 103], "shear_modulus_bounds_GPa": [11.4, 48.4], "universal_anisotropy_index": 16, "bulk_over_shear_modulus": 3.44, "young_moduli_along_x_y_z_GPa": [11.6, 11.6, 198], "linear_compressibilities_along_x_y_z_per_TPa": [2.98, 2.98, 3.82], "longitudinal_sound_speed_km_per_s": 4.55, "transverse_sound_speed_km_per_s": 2.08, "mean_sound_speed_km_per_s": 2.35, "debye_temperature_K": 285, "minimum_lattice_thermal_conductivity_W_per_m_K": 0.81}, "ground_state": {"method": "r²SCAN", "program": "dft", "energy_above_hull_meV_per_atom": 42, "magnetic_order": "none"}, "notes_on_the_results": {"notes": ["The crystal is so anisotropic that its polycrystal's shear modulus, and what follows from that, is only a rough guide."]}, "run_times": {"this_property": ["r²SCAN relaxation in a fixed cell for the elastic constants, 4 runs (15 atoms, 96 k-points, 4 steps): 10 to 13 s each on 16 vCPUs (AMD EPYC), summing to 45 s.", "r²SCAN relaxation in a fixed cell for the elastic constants (15 atoms, 96 k-points, 2 steps): 15 s on 4 vCPUs (AMD EPYC).", "Together these used 13 vCPU-minutes."]}}